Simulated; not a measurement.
{"formula": "Ca2AlTaO6", "space_group": "P2_1/c", "property": "surface energy and band edges", "of": {"face": "(0 1 0)", "termination": "2 O, with Ca at 0.96 Å beneath it as cut"}, "method": {"name": "r²SCAN on a slab, with HSE06 for the band edges that are marked so", "program": "dft", "known_error": "In our tests on ten faces, ionisation energies were on average 0.4 eV off in HSE06 and 0.8 in r²SCAN, and up to 1.1 and 1.7 too low (MgO), and seven faces' affinities 0.3 and 0.4 eV off on average, and up to 0.9 and 1.2; the surface energy is untested."}, "notes": ["The band edges are the crystal's own, and leave out the face's states in the gap.", "The cut breaks 14.7 Ca–O (2.47 to 2.60 Å), 4.9 Al–O (1.92 Å) and 4.9 Ta–O (1.98 Å) bonds per nm², besides 4.9 Ca–O (3.03 Å) contacts, for the two new faces together.", "The slab is bare and stoichiometric. A learned potential (PET-OMat) chose its cut and starting positions, from which r²SCAN relaxed it, with its middle held. A reconstruction may have been missed.", "The values leave out spin–orbit coupling.", "The remaining notes are on the crystal's structure and ground state.", "In a wide-gap oxide of Ti, V, Nb, Ta, Mo or W, the gap in r²SCAN is typically 0 to 15% below the measured edge of absorption, by our tests."], "caution": "Some of these results are doubtful; see the notes after them.", "values": {"surface_energy_J_per_m2": 1.65, "ionisation_energy_eV": 7.18, "electron_affinity_eV": 2.41, "ionisation_energy_hse06_eV": 7.92, "electron_affinity_hse06_eV": 2.04, "gap_at_face_eV": 3.73, "filled_surface_states_above_valence_top_eV": 1.03, "tensile_surface_stress_averaged_over_directions_N_per_m": 1.1, "outer_atoms_move_out_from_slab_middle_A": {"O": -0.2}}, "structure": {"cell": {"a": 5.361, "b": 5.423, "c": 9.299, "beta": 125.07}, "sites": [["Ca", "4e", 0.2415, 0.0359, 0.749], ["Al", "2a", 0, 0, 0], ["Ta", "2d", 0.5, 0, 0.5], ["O", "4e", 0.1705, 0.2173, 0.4627], ["O", "4e", 0.2449, 0.709, 0.4621], ["O", "4e", 0.3172, 0.0163, 0.2452]], "relaxed_in": "r²SCAN", "starting_structure": "a calculated one from the Open Quantum Materials Database", "slab": {"atoms": 60, "thickness_A": 16.3, "surface_cell": {"a": 5.36, "b": 7.61, "gamma": 90.1}}}, "ground_state": {"method": "r²SCAN", "program": "dft", "energy_above_hull_meV_per_atom": 0, "magnetic_order": "none"}, "notes_on_the_results": {"notes": ["The surface stress isn't converged with thickness: a thinner slab gives 0.8 N/m.", "Another cut of this face gives 1.57 J/m²."]}, "run_times": {"this_property": ["The learned potential PET-OMat, first guess at the structure, which DFT may not use (20 atoms): 10 s on 4 vCPUs (AMD EPYC).", "The learned potential PET-OMat, screening and relaxations of candidate slabs, 3 runs (at most 128 atoms): from 2.5 min (1 face) to 10 min (14 faces) on 16 vCPUs, summing to 16 min.", "r²SCAN single point, 12 runs (cell with vacuum): from 15 s (40 atoms, 9 k-points) to 31 s (60 atoms, 12 k-points) on 16 vCPUs (AMD EPYC), summing to 4.7 min.", "r²SCAN single point, 7 runs: from 12 s (20 atoms, 60 k-points) to 31 s (40 atoms, 6 k-points, cell with vacuum) on 4 vCPUs (AMD EPYC), summing to 2.7 min.", "r²SCAN relaxation in a fixed cell, 10 runs (9 k-points, cell with vacuum): from 19 s (40 atoms, 5 steps) to 43 s (60 atoms, 7 steps) on 16 vCPUs (AMD EPYC), summing to 4.7 min.", "r²SCAN single point with band energies, 5 runs (60 atoms, cell with vacuum): from 58 s (12 k-points, bands at 22 k-points) to 90 s (16 k-points, bands at 38 k-points) on 16 vCPUs (AMD EPYC), summing to 6.0 min.", "r²SCAN single point with band energies, 2 runs (20 atoms, bands at 1 k-point): 9 s (24 k-points) and 9 s (36 k-points) on 4 vCPUs (AMD EPYC).", "HSE06 single point with band energies (20 atoms, 24 k-points, bands at 3 k-points): 17 s on 16 vCPUs (AMD EPYC).", "HSE06 single point, 5 runs (40 atoms, cell with vacuum): from 52 s to 61 s (both of those: 6 k-points) on 16 vCPUs (AMD EPYC), summing to 4.5 min.", "Together these used 9.9 vCPU-hours.", "These runs were for 5 cuts of its faces together."]}}